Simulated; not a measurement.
{"material": "amorphous SiO₂/largely crystalline HfO₂ with an oxide layer of 50% Nb and 50% Sc", "family": "dipole layers between amorphous silica and largely crystalline hafnia", "design": {"dopant": "Sc", "codopant": "Nb", "share": 50}, "added_cations_1e14_per_cm2": {"Nb": 3.63, "Sc": 3.63}, "method": "Learned potentials made this structure. NEP89 quenched the two films, and PET-MAD relaxed them, and then, with every mass set to 25 u, melted the middle of the stack at 5000 K, held it at 3200 K for 4.5 ps, cooled it to 1400 K in 9 ps and then to 100 K, and relaxed it. r²SCAN at 500 eV (PAW, Γ point, dipole correction) then relaxed it for up to 12 steps, towards 0.12 eV/Å. Atoms tagged 0 stayed where the potentials put them, and those tagged 2 moved as one body. The undoped stacks' and crystalline oxides' values were calculated beforehand in the DFT code, with the same PAW files. A threshold shift is the vacuum step of a blank, which is the same stack with a layer of HfO₂, less this stack's.", "check_against_measurements": "This method missed its check: for six elements, differences between mean shifts were 0.32 V off, where 0.25 was allowed and predicting no change gives 0.44. That supports a large change's direction, and not its size. The other quantities are unchecked. No measured shift was compared for Nb. Measured with Sc alone, in other stacks: −0.05 V for a whole film of its oxide, with fixed charge taken out (Adachi et al., ECS Transactions 11(4), 157, 2007).", "limits": "There is no silicon channel, gate metal or fixed charge, and the layer was put at the interface by hand. The potentials have no explicit long-range electrostatics. PET-MAD's energies favour large dipoles more than r²SCAN's do, so it probably exaggerates differences between layers. The slab's free faces can set its gap. The melt's height is fixed by an assumed volume for each oxide, which the added thickness mostly repeats.", "note": "This is one small glass. Its step scatters from glass to glass by 0.6 to 1.2 V, depending on the layer, so only the mean of many is a prediction. A state's shares are as the DFT code divides it among the atoms, and another division would give other shares.", "zero_of_the_shifts": "The blank only adds HfO₂ to HfO₂, which should shift nothing, yet its vacuum step lies 0.26 ± 0.05 V from that of the stack with no layer, for an unknown cause. So the zero of these shifts is unsure by about that much, and those from the blank were mostly more negative than the measured ones. This layer's mean shift is negative from the blank and positive from the stack with no layer, so the calculation doesn't show which way it moves a threshold.", "threshold_shift_of_all_cells_V": {"mean": -0.1, "standard_error": 0.065, "cells": 128, "mean_from_the_stack_with_no_layer": 0.164}, "r2SCAN": {"vacuum_step_hafnia_less_silica_eV": -2.282, "slab_gap_eV": 3.223, "highest_filled_state_shares": {"O": 0.95, "Si": 0.02, "Hf": 0.01, "Sc": 0.01, "Nb": 0.0}, "lowest_empty_state_shares": {"O": 0.36, "Si": 0.0, "Hf": 0.07, "Sc": 0.01, "Nb": 0.56}, "threshold_shift_V": 0.283, "largest_force_left_eV_per_angstrom": 0.061, "dopants": {"Nb": {"effective_coordination_number": 4.69, "oxygen_bond_angstrom": 1.919, "share_of_its_oxygens_on_Si": 0.11, "share_of_its_oxygens_on_Hf": 0.56}, "Sc": {"effective_coordination_number": 4.32, "oxygen_bond_angstrom": 2.025, "share_of_its_oxygens_on_Si": 0.27, "share_of_its_oxygens_on_Hf": 0.47}}, "Si_O_Si_bridges": 45, "oxygens_on_one_Si": 6, "O_O_bonds": 0}, "HSE06_on_that_structure": {"vacuum_step_hafnia_less_silica_eV": -2.438, "slab_gap_eV": 4.31}, "structure_from_the_learned_potentials": {"cell_angstrom": [10.5, 10.5, 29.0], "elements": "O O O O Si O O Si O O O Si O O Si O O Si O O O O O O O O O O Si O Si O Si O O Si O Si O O O O Si O Si O O Si O O Si Si Si O O Si O O O O O Si Si O Si Si O Si Si Si O O O O O O O O O O O Hf Hf O Hf Hf O O O O O O O O O O O O O Hf O Hf O Hf O O O Hf O O O O Hf O O O O O Hf O Hf O Hf Hf Hf Hf Hf Hf Hf Hf O O O Hf Hf O O Hf O O O Hf O Hf O O Sc O O Nb O O Nb O O Sc Nb Nb O O O Sc O O O Sc O O", "tags": "101111010100111100110011010010011000100010010101010101110000000101001001112111112221212111222121222222121211122211112212112111112122122222221112111111111111111111111111", "positions_angstrom": [[1.28, 1.998, 9.761], [8.316, 8.392, 5.344], [4.675, 3.826, 11.566], [0.718, 0.623, 11.961], [1.305, 2.053, 11.386], [8.788, 4.235, 12.53], [6.318, 6.711, 5.165], [4.318, 2.229, 11.676], [1.421, 1.264, 5.419], [6.666, 0.122, 10.063], [6.534, 1.057, 5.844], [5.37, 5.598, 5.857], [4.488, 9.231, 10.286], [4.489, 4.928, 9.255], [9.034, 7.543, 10.845], [0.591, 3.433, 11.791], [9.181, 1.003, 5.485], [1.27, 0.757, 8.716], [7.577, 0.062, 12.608], [7.491, 2.279, 11.294], [0.269, 9.429, 5.62], [5.67, 9.144, 5.652], [8.48, 7.187, 12.316], [3.276, 7.27, 9.242], [2.613, 5.385, 7.46], [6.886, 4.787, 10.719], [7.86, 4.992, 8.021], [8.038, 2.604, 7.202], [5.279, 5.038, 10.665], [3.978, 0.631, 5.62], [2.709, 4.539, 6.076], [9.411, 6.238, 9.938], [3.916, 7.746, 10.694], [3.137, 3.019, 6.373], [5.168, 0.045, 7.917], [8.206, 8.943, 8.244], [1.056, 9.941, 9.618], [0.126, 0.5, 6.003], [1.202, 4.577, 5.484], [2.591, 0.856, 7.789], [2.744, 2.18, 12.04], [9.595, 8.329, 7.665], [6.825, 8.054, 5.926], [5.047, 6.602, 11.101], [2.78, 1.459, 6.288], [4.479, 1.41, 10.247], [8.992, 4.563, 5.682], [10.354, 4.193, 12.998], [10.44, 6.802, 5.691], [4.963, 1.584, 12.981], [10.389, 5.257, 6.164], [0.06, 10.06, 10.912], [3.793, 6.082, 8.301], [9.191, 0.353, 10.512], [9.138, 3.703, 9.89], [7.727, 0.694, 11.113], [3.939, 5.173, 5.188], [8.042, 10.459, 7.678], [7.034, 8.044, 7.555], [0.086, 0.824, 7.615], [4.993, 6.322, 7.257], [9.786, 8.22, 6.05], [7.77, 4.099, 6.672], [8.188, 8.51, 9.817], [9.235, 4.966, 8.891], [5.128, 0.061, 9.58], [6.305, 4.276, 6.013], [5.329, 0.082, 6.294], [8.075, 3.769, 11.134], [7.97, 1.132, 6.567], [10.423, 5.112, 7.799], [2.884, 7.706, 11.935], [3.704, 5.98, 14.699], [9.941, 3.515, 20.234], [5.76, 7.044, 23.781], [1.888, 7.029, 19.641], [4.627, 0.009, 20.145], [8.987, 3.566, 16.596], [7.388, 1.992, 18.013], [1.782, 8.995, 17.56], [8.523, 1.792, 22.018], [1.803, 8.789, 23.407], [4.389, 0.041, 22.308], [4.97, 9.207, 17.802], [9.636, 3.542, 22.308], [5.759, 5.134, 19.629], [5.801, 5.287, 21.825], [9.789, 7.114, 20.097], [7.233, 8.125, 18.465], [7.072, 3.504, 19.976], [8.202, 7.038, 23.833], [2.95, 0.04, 23.832], [3.274, 5.291, 22.019], [4.567, 3.505, 20.11], [0.509, 7.042, 23.779], [4.576, 4.944, 17.868], [5.76, 3.54, 23.782], [0.552, 8.788, 21.822], [2.95, 3.54, 23.835], [1.802, 5.29, 23.407], [8.201, 0.04, 23.831], [7.055, 8.789, 23.408], [1.935, 10.382, 19.857], [1.803, 1.788, 23.407], [3.973, 3.373, 15.914], [0.551, 5.291, 21.821], [9.885, 0.109, 20.154], [0.85, 8.744, 19.632], [5.044, 7.021, 20.112], [3.273, 1.792, 22.018], [8.525, 8.79, 22.018], [8.522, 5.291, 22.017], [8.916, 6.938, 18.155], [10.092, 5.266, 18.268], [0.105, 3.26, 14.303], [9.847, 8.957, 18.152], [8.201, 3.542, 23.835], [5.801, 1.782, 21.825], [0.246, 9.079, 16.164], [0.55, 1.781, 21.823], [3.228, 3.234, 17.914], [7.132, 0.05, 19.74], [7.053, 1.788, 23.409], [5.808, 8.895, 19.758], [3.213, 10.43, 17.844], [0.864, 5.367, 19.796], [0.858, 1.686, 19.73], [8.664, 3.668, 18.675], [4.388, 3.541, 22.311], [5.899, 1.801, 19.644], [2.95, 7.04, 23.832], [5.801, 8.788, 21.825], [2.108, 1.561, 18.146], [9.639, 0.041, 22.306], [7.053, 5.29, 23.409], [3.273, 8.79, 22.018], [0.51, 3.542, 23.777], [4.388, 7.042, 22.308], [5.76, 0.041, 23.781], [0.509, 0.04, 23.779], [1.934, 3.705, 19.473], [8.633, 0.222, 18.452], [5.925, 6.805, 16.377], [9.639, 7.041, 22.306], [8.63, 1.559, 14.97], [1.427, 3.424, 16.692], [4.34, 1.562, 14.865], [9.93, 1.843, 18.244], [6.186, 1.099, 15.338], [7.728, 10.477, 14.48], [6.358, 9.025, 14.829], [6.37, 4.31, 15.228], [0.018, 2.491, 16.029], [7.494, 5.456, 18.504], [10.31, 8.525, 11.344], [9.573, 7.326, 13.968], [4.884, 5.151, 15.867], [6.344, 8.593, 16.629], [3.358, 0.263, 15.94], [0.413, 5.706, 13.318], [4.615, 1.747, 18.096], [2.233, 6.827, 13.559], [9.343, 7.332, 16.197], [9.237, 9.325, 14.506], [1.024, 8.005, 14.617], [7.259, 2.64, 15.97], [0.339, 0.589, 16.049], [7.834, 9.942, 16.711]]}, "structure_after_r2SCAN": {"cell_angstrom": [10.5, 10.5, 29.0], "elements": "O O O O Si O O Si O O O Si O O Si O O Si O O O O O O O O O O Si O Si O Si O O Si O Si O O O O Si O Si O O Si O O Si Si Si O O Si O O O O O Si Si O Si Si O Si Si Si O O O O O O O O O O O Hf Hf O Hf Hf O O O O O O O O O O O O O Hf O Hf O Hf O O O Hf O O O O Hf O O O O O Hf O Hf O Hf Hf Hf Hf Hf Hf Hf Hf O O O Hf Hf O O Hf O O O Hf O Hf O O Sc O O Nb O O Nb O O Sc Nb Nb O O O Sc O O O Sc O O", "tags": "101111010100111100110011010010011000100010010101010101110000000101001001112111112221212111222121222222121211122211112212112111112122122222221112111111111111111111111111", "positions_angstrom": [[1.31, 1.997, 9.743], [8.316, 8.392, 5.344], [4.632, 3.836, 11.556], [0.697, 0.646, 11.949], [1.315, 2.058, 11.359], [8.804, 4.277, 12.48], [6.318, 6.711, 5.165], [4.298, 2.232, 11.586], [1.421, 1.264, 5.419], [6.67, 0.243, 9.97], [6.534, 1.057, 5.844], [5.37, 5.598, 5.857], [4.556, 9.267, 10.274], [4.463, 4.933, 9.264], [8.994, 7.55, 10.805], [0.628, 3.484, 11.637], [9.181, 1.003, 5.485], [1.27, 0.757, 8.716], [7.59, -0.051, 12.438], [7.542, 2.28, 11.346], [0.269, 9.429, 5.62], [5.67, 9.144, 5.652], [8.393, 7.153, 12.237], [3.312, 7.314, 9.196], [2.613, 5.385, 7.46], [6.852, 4.778, 10.72], [7.86, 4.992, 8.021], [8.038, 2.604, 7.202], [5.252, 5.052, 10.667], [3.978, 0.631, 5.62], [2.709, 4.539, 6.076], [9.409, 6.254, 9.913], [3.945, 7.798, 10.636], [3.137, 3.019, 6.373], [5.168, 0.045, 7.917], [8.206, 8.943, 8.244], [1.077, 9.937, 9.627], [0.126, 0.5, 6.003], [1.202, 4.577, 5.484], [2.591, 0.856, 7.789], [2.744, 2.164, 12.057], [9.595, 8.329, 7.665], [6.825, 8.054, 5.926], [5.018, 6.616, 11.101], [2.78, 1.459, 6.288], [4.413, 1.455, 10.142], [8.992, 4.563, 5.682], [10.385, 4.216, 12.849], [10.44, 6.802, 5.691], [5.034, 1.495, 12.782], [10.389, 5.257, 6.164], [0.058, 10.066, 10.897], [3.793, 6.082, 8.301], [9.22, 0.375, 10.427], [9.116, 3.701, 9.876], [7.755, 0.718, 11.023], [3.939, 5.173, 5.188], [8.042, 10.459, 7.678], [7.034, 8.044, 7.555], [0.086, 0.824, 7.615], [4.993, 6.322, 7.257], [9.786, 8.22, 6.05], [7.77, 4.099, 6.672], [8.151, 8.538, 9.815], [9.235, 4.966, 8.891], [5.127, 0.108, 9.546], [6.305, 4.276, 6.013], [5.329, 0.082, 6.294], [8.057, 3.78, 11.116], [7.97, 1.132, 6.567], [10.423, 5.112, 7.799], [2.859, 7.821, 11.818], [3.699, 5.898, 14.403], [9.926, 3.428, 19.89], [5.747, 6.957, 23.424], [1.88, 6.947, 19.308], [4.594, -0.086, 19.765], [8.979, 3.529, 16.29], [7.393, 1.925, 17.692], [1.793, 8.93, 17.326], [8.51, 1.705, 21.662], [1.79, 8.702, 23.051], [4.376, -0.046, 21.951], [4.933, 9.045, 17.492], [9.624, 3.455, 21.951], [5.745, 5.06, 19.279], [5.788, 5.2, 21.468], [9.787, 7.039, 19.761], [7.218, 8.027, 18.155], [7.054, 3.428, 19.649], [8.189, 6.951, 23.477], [2.938, -0.047, 23.475], [3.261, 5.204, 21.663], [4.55, 3.417, 19.746], [0.497, 6.955, 23.423], [4.59, 4.863, 17.534], [5.747, 3.453, 23.426], [0.54, 8.701, 21.466], [2.938, 3.453, 23.479], [1.789, 5.203, 23.051], [8.189, -0.048, 23.475], [7.042, 8.702, 23.052], [1.906, 10.321, 19.576], [1.79, 1.701, 23.051], [3.964, 3.272, 15.624], [0.538, 5.204, 21.464], [9.857, 0.042, 19.804], [0.846, 8.671, 19.295], [5.024, 6.931, 19.781], [3.261, 1.704, 21.662], [8.512, 8.702, 21.662], [8.509, 5.204, 21.661], [8.906, 6.866, 17.824], [10.074, 5.197, 17.941], [0.166, 3.235, 14.098], [9.832, 8.886, 17.824], [8.188, 3.455, 23.478], [5.788, 1.695, 21.469], [0.303, 9.066, 15.897], [0.537, 1.694, 21.467], [3.246, 3.16, 17.63], [7.111, -0.034, 19.398], [7.04, 1.701, 23.053], [5.801, 8.797, 19.407], [3.247, 10.35, 17.627], [0.856, 5.295, 19.448], [0.85, 1.629, 19.388], [8.644, 3.615, 18.351], [4.375, 3.454, 21.955], [5.907, 1.722, 19.291], [2.938, 6.953, 23.476], [5.789, 8.701, 21.468], [2.13, 1.489, 17.847], [9.626, -0.046, 21.95], [7.041, 5.203, 23.053], [3.261, 8.703, 21.661], [0.498, 3.455, 23.42], [4.376, 6.955, 21.952], [5.748, -0.046, 23.424], [0.497, -0.047, 23.423], [1.924, 3.628, 19.18], [8.613, 0.155, 18.121], [5.952, 6.671, 16.057], [9.626, 6.954, 21.949], [8.672, 1.487, 14.725], [1.432, 3.404, 16.468], [4.342, 1.432, 14.638], [9.929, 1.78, 17.894], [6.215, 1.034, 15.11], [7.739, 10.402, 14.294], [6.319, 8.946, 14.538], [6.345, 4.222, 14.837], [0.041, 2.441, 15.8], [7.482, 5.388, 18.194], [10.258, 8.536, 11.352], [9.592, 7.301, 13.785], [4.877, 5.038, 15.526], [6.308, 8.457, 16.301], [3.387, 0.122, 15.709], [0.442, 5.721, 13.138], [4.633, 1.658, 17.756], [2.24, 6.816, 13.35], [9.344, 7.227, 15.895], [9.28, 9.288, 14.314], [1.074, 7.979, 14.417], [7.279, 2.608, 15.631], [0.399, 0.553, 15.772], [7.792, 9.828, 16.424]]}, "run_times": ["melt and quench of 2 cells with the learned potential PET-MAD, 64 runs (168 atoms): 2,104 to 5,550 s each on 4 vCPUs (AMD EPYC, Intel Xeon).", "r²SCAN relaxation, 128 runs (168 atoms): 101 to 1,248 s each on 16 vCPUs (AMD EPYC, Intel Xeon).", "HSE06 single point, 4 runs (168 atoms): 422 to 907 s each on 16 vCPUs (AMD EPYC, Intel Xeon)."]}